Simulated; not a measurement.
{"material": "amorphous SiO₂/largely crystalline HfO₂ with an oxide layer of Sm, at 3.6×10¹⁴ cations/cm²", "family": "thinner and thicker dipole layers between amorphous silica and largely crystalline hafnia", "design": {"dopant": "Sm", "codopant": null, "share": 50, "cations": 4}, "added_cations_1e14_per_cm2": {"Sm": 3.63}, "method": "Learned potentials made this structure. NEP89 quenched the two films, and PET-MAD relaxed them, and then, with every mass set to 25 u, melted the middle of the stack at 5000 K, held it at 3200 K for 4.5 ps, cooled it to 1400 K in 9 ps and then to 100 K, and relaxed it. r²SCAN in our DFT code at 500 eV (PAW, Γ point, dipole correction) then relaxed it for up to 12 steps, towards 0.12 eV/Å. Atoms tagged 0 stayed where the potentials put them, and those tagged 2 moved as one body. The undoped stacks' and crystalline oxides' values were calculated beforehand in our DFT code, with the same PAW files. A threshold shift is the vacuum step of a blank, which is the same stack with a layer of HfO₂, less this stack's. The learned potential is poor for open 4f shells, so it melted Y in place of Sm, and only the DFT relaxation tells the two apart. There Sm is trivalent, with its 4f electrons held in the core, so their levels are left out of the gap. The blank's layer has as many cations as this one. What HSE06 adds to the blank is taken from a blank with eight. No cell was tested for whether bonds still join the silica to the hafnia.", "check_against_measurements": "At this dose the method failed its check. With La, Al and Y, mean shifts from the blank were 0.165 V off, where predicting no shift gives 0.166, though the three came out in the measured order. From the stack with no layer, which wasn't the check's zero, they were 0.05 V off. The measured values were interpolated or scaled from other doses, and the other elements and quantities are unchecked at this one. No measured shift was compared for Sm.", "limits": "There is no silicon channel, gate metal or fixed charge, and the layer was put at the interface by hand. The potentials have no explicit long-range electrostatics. PET-MAD's energies favour large dipoles more than r²SCAN's do, so it probably exaggerates differences between layers. The slab's free faces can set its gap. The melt's height is fixed by an assumed volume for each oxide, which the added thickness mostly repeats.", "note": "This is one small glass. Its step scatters from glass to glass by 0.6 to 1.2 V, depending on the layer, so only the mean of many is a prediction. A state's shares are as our DFT code divides it among the atoms, and another division would give other shares.", "caution": "Some of these results are doubtful; see the notes after them.", "zero_of_the_shifts": "The blank only adds HfO₂ to HfO₂, which should shift nothing, yet its vacuum step lies 0.21 ± 0.05 V from that of the stack with no layer, for an unknown cause. So the zero of these shifts is unsure by about that much, and those from the blank were mostly more negative than the measured ones.", "threshold_shift_of_all_cells_V": {"mean": -0.344, "standard_error": 0.074, "cells": 128, "mean_from_the_stack_with_no_layer": -0.13}, "r2SCAN": {"vacuum_step_hafnia_less_silica_eV": -0.952, "slab_gap_eV": 3.945, "highest_filled_state_shares": {"O": 0.96, "Si": 0.0, "Hf": 0.03, "Sm": 0.01}, "lowest_empty_state_shares": {"O": 0.39, "Si": 0.0, "Hf": 0.6, "Sm": 0.0}, "threshold_shift_V": -0.035, "largest_force_left_eV_per_angstrom": 0.085, "dopants": {"Sm": {"effective_coordination_number": 5.18, "oxygen_bond_angstrom": 2.318, "share_of_its_oxygens_on_Si": 0.5, "share_of_its_oxygens_on_Hf": 0.65}}, "Si_O_Si_bridges": 43, "oxygens_on_one_Si": 10, "O_O_bonds": 0}, "structure_from_the_learned_potentials": {"cell_angstrom": [10.5, 10.5, 28.0], "elements": "O O O O O O Si O O O O Si O Si O O O O O O Si Si O O O Si O O Si Si O O Si O O O Si Si O O O Si O Si O Si O O O O O Si Si Si O O Si Si O Si O Si O Si O O O Si O O O Si O O O Hf O O O Hf Hf Hf O O O Hf Hf O O O O O O O O O O O Hf O O Hf O Hf O Hf O O Hf Hf O O Hf O O Hf Hf Hf O O O O O Hf Hf Hf O O O O O O Hf O O O Hf Hf O O Hf Hf O O O Sm O Sm O O O Sm Sm O", "tags": "1000110101101101010001000110101111010011010010111001100011011011001000101211222212112122121222211111122121122121211221122221211112122112111222121111111111", "positions_angstrom": [[9.971, 5.169, 12.641], [0.661, 9.747, 8.193], [6.392, 0.08, 5.928], [7.056, 6.276, 7.818], [9.267, 1.004, 11.73], [6.609, 4.477, 9.791], [3.548, 4.322, 8.44], [1.303, 0.416, 12.618], [1.014, 5.761, 5.57], [1.645, 9.236, 10.609], [5.704, 8.362, 13.369], [2.032, 4.522, 5.869], [4.28, 6.656, 11.991], [6.728, 9.249, 10.003], [0.21, 8.219, 6.075], [8.618, 2.101, 9.471], [8.786, 9.761, 6.917], [3.595, 5.338, 9.707], [6.623, 9.384, 8.342], [3.448, 2.837, 9.087], [7.683, 5.137, 8.748], [4.645, 8.275, 12.126], [4.848, 4.446, 7.47], [6.923, 8.059, 5.992], [3.56, 4.6, 5.217], [10.365, 5.953, 9.5], [4.895, 4.229, 11.781], [0.083, 6.417, 7.981], [1.537, 10.306, 9.438], [8.781, 2.547, 7.942], [8.042, 5.618, 14.731], [2.242, 4.937, 11.988], [1.685, 9.335, 12.241], [3.253, 9.003, 12.568], [0.452, 0.403, 5.814], [0.619, 2.874, 12.112], [10.4, 6.648, 6.371], [6.131, 1.59, 6.495], [0.446, 4.52, 10.086], [0.517, 8.463, 12.888], [1.228, 3.154, 5.42], [0.714, 4.419, 11.699], [7.602, 1.926, 7.054], [0.953, 1.858, 6.381], [0.376, 7.008, 10.552], [5.069, 4.354, 5.863], [8.751, 5.815, 9.768], [5.304, 8.772, 10.716], [7.072, 2.562, 11.552], [2.431, 1.623, 6.99], [10.278, 2.245, 7.435], [0.378, 1.348, 11.653], [7.992, 1.446, 10.808], [3.51, 1.493, 8.182], [5.62, 2.829, 5.543], [5.017, 1.381, 7.649], [4.106, 10.381, 18.267], [6.475, 4.035, 11.352], [8.871, 6.285, 5.885], [3.693, 5.298, 11.328], [0.838, 1.13, 10.101], [7.275, 6.494, 6.226], [7.335, 4.954, 12.432], [8.604, 4.654, 13.542], [2.263, 4.556, 7.481], [8.531, 4.134, 7.81], [6.952, 0.292, 10.484], [10.399, 9.663, 6.747], [6.222, 5.468, 5.471], [3.064, 0.186, 8.992], [8.785, 3.134, 14.001], [7.186, 9.444, 6.807], [9.29, 9.82, 17.222], [4.099, 10.265, 22.771], [4.152, 9.204, 19.376], [9.369, 8.34, 18.667], [9.335, 2.619, 20.769], [7.595, 7.825, 22.725], [7.601, 10.268, 22.774], [5.846, 3.866, 22.353], [5.891, 3.058, 18.65], [7.598, 1.208, 21.248], [8.825, 1.89, 16.86], [6.076, 2.082, 16.898], [4.096, 2.572, 22.72], [7.551, 0.233, 17.499], [4.101, 6.452, 21.247], [9.348, 0.088, 20.96], [5.488, 9.944, 17.47], [4.095, 5.016, 22.779], [9.507, 7.055, 17.139], [2.341, 2.612, 20.768], [0.601, 5.012, 22.783], [9.343, 7.866, 20.768], [5.85, 0.089, 20.956], [7.564, 1.57, 19.106], [4.123, 3.948, 18.423], [4.352, 0.083, 15.062], [2.224, 3.032, 18.521], [7.561, 6.745, 19.04], [0.678, 9.268, 18.814], [5.85, 9.118, 22.346], [5.844, 2.616, 20.765], [5.476, 9.023, 15.284], [7.596, 5.017, 22.783], [9.25, 3.021, 18.569], [5.987, 3.073, 14.425], [0.591, 2.57, 22.724], [9.345, 3.867, 22.358], [3.803, 5.674, 16.893], [5.85, 5.337, 20.963], [4.137, 1.345, 18.982], [7.598, 6.456, 21.253], [4.221, 6.756, 18.802], [5.931, 5.166, 16.676], [2.352, 9.114, 22.346], [0.602, 6.45, 21.251], [7.763, 5.848, 17.121], [2.324, 1.921, 16.869], [2.357, 7.861, 20.761], [7.59, 2.574, 22.726], [4.105, 7.823, 22.719], [9.349, 5.34, 20.971], [2.362, 8.144, 18.697], [4.098, 1.203, 21.246], [0.502, 5.644, 17.584], [9.371, 4.509, 17.051], [2.791, 9.86, 17.47], [7.514, 4.17, 18.653], [0.606, 7.82, 22.718], [4.488, 7.222, 15.616], [2.35, 5.334, 20.961], [9.349, 9.119, 22.351], [6.777, 7.818, 16.784], [2.103, 6.993, 17.092], [0.599, 10.261, 22.777], [7.505, 2.118, 15.195], [5.947, 8.087, 18.65], [0.611, 6.795, 19.212], [2.346, 0.086, 20.957], [0.597, 1.202, 21.25], [2.347, 3.866, 22.353], [0.521, 1.597, 18.957], [5.851, 7.865, 20.761], [3.85, 4.477, 15.218], [9.394, 7.514, 11.89], [2.076, 4.516, 17.115], [0.765, 0.326, 17.244], [7.936, 8.396, 10.602], [0.482, 4.102, 18.979], [7.176, 0.146, 15.381], [4.162, 2.215, 15.501], [5.598, 5.366, 14.396], [7.557, 9.347, 19.031]]}, "structure_after_r2SCAN": {"cell_angstrom": [10.5, 10.5, 28.0], "elements": "O O O O O O Si O O O O Si O Si O O O O O O Si Si O O O Si O O Si Si O O Si O O O Si Si O O O Si O Si O Si O O O O O Si Si Si O O Si Si O Si O Si O Si O O O Si O O O Si O O O Hf O O O Hf Hf Hf O O O Hf Hf O O O O O O O O O O O Hf O O Hf O Hf O Hf O O Hf Hf O O Hf O O Hf Hf Hf O O O O O Hf Hf Hf O O O O O O Hf O O O Hf Hf O O Hf Hf O O O Sm O Sm O O O Sm Sm O", "tags": "1000110101101101010001000110101111010011010010111001100011011011001000101211222212112122121222211111122121122121211221122221211112122112111222121111111111", "positions_angstrom": [[10.119, 5.268, 12.52], [0.661, 9.747, 8.193], [6.392, 0.08, 5.928], [7.056, 6.276, 7.818], [9.313, 1.053, 11.733], [6.599, 4.413, 9.72], [3.548, 4.322, 8.44], [1.372, 0.501, 12.536], [1.014, 5.761, 5.57], [1.645, 9.261, 10.608], [5.845, 8.392, 13.12], [2.032, 4.522, 5.869], [4.321, 6.729, 11.886], [6.746, 9.271, 9.973], [0.21, 8.219, 6.075], [8.65, 2.107, 9.473], [8.786, 9.761, 6.917], [3.623, 5.383, 9.658], [6.623, 9.384, 8.342], [3.448, 2.837, 9.087], [7.683, 5.137, 8.748], [4.683, 8.348, 11.977], [4.848, 4.446, 7.47], [6.923, 8.059, 5.992], [3.56, 4.6, 5.217], [10.335, 6.043, 9.516], [4.956, 4.306, 11.725], [0.083, 6.417, 7.981], [1.539, 10.312, 9.421], [8.781, 2.547, 7.942], [8.228, 5.949, 14.366], [2.324, 4.979, 11.945], [1.758, 9.409, 12.227], [3.337, 9.085, 12.494], [0.452, 0.403, 5.814], [0.701, 2.935, 12.012], [10.4, 6.648, 6.371], [6.131, 1.59, 6.495], [0.536, 4.638, 10.021], [0.648, 8.566, 12.984], [1.228, 3.154, 5.42], [0.806, 4.485, 11.613], [7.602, 1.926, 7.054], [0.953, 1.858, 6.381], [0.275, 7.134, 10.559], [5.069, 4.354, 5.863], [8.74, 5.801, 9.766], [5.264, 8.835, 10.552], [7.09, 2.561, 11.551], [2.431, 1.623, 6.99], [10.278, 2.245, 7.435], [0.42, 1.411, 11.583], [8.023, 1.458, 10.804], [3.51, 1.493, 8.182], [5.62, 2.829, 5.543], [5.017, 1.381, 7.649], [4.168, 10.653, 17.843], [6.523, 4.04, 11.297], [8.871, 6.285, 5.885], [3.748, 5.344, 11.267], [0.832, 1.151, 10.034], [7.275, 6.494, 6.226], [7.474, 5.038, 12.195], [8.72, 4.806, 13.328], [2.263, 4.556, 7.481], [8.531, 4.134, 7.81], [6.993, 0.298, 10.49], [10.399, 9.663, 6.747], [6.222, 5.468, 5.471], [3.064, 0.186, 8.992], [8.94, 3.314, 13.804], [7.186, 9.444, 6.807], [9.292, 10.015, 16.783], [4.173, 10.56, 22.328], [4.22, 9.49, 18.96], [9.432, 8.594, 18.232], [9.409, 2.914, 20.327], [7.669, 8.12, 22.283], [7.675, 10.563, 22.331], [5.92, 4.161, 21.911], [5.987, 3.355, 18.224], [7.672, 1.503, 20.806], [8.929, 2.088, 16.456], [6.185, 2.322, 16.495], [4.17, 2.867, 22.278], [7.61, 0.472, 17.134], [4.175, 6.748, 20.805], [9.422, 0.384, 20.517], [5.551, 10.206, 17.046], [4.17, 5.311, 22.336], [9.58, 7.295, 16.719], [2.415, 2.907, 20.326], [0.675, 5.307, 22.341], [9.417, 8.161, 20.325], [5.924, 0.384, 20.514], [7.641, 1.856, 18.684], [4.2, 4.214, 17.996], [4.456, 0.352, 14.59], [2.295, 3.303, 18.1], [7.638, 7.025, 18.632], [0.737, 9.549, 18.349], [5.925, 9.412, 21.903], [5.918, 2.911, 20.323], [5.559, 9.319, 14.958], [7.67, 5.312, 22.34], [9.351, 3.273, 18.142], [6.148, 3.408, 14.079], [0.665, 2.865, 22.281], [9.419, 4.162, 21.915], [3.862, 5.944, 16.512], [5.924, 5.632, 20.521], [4.216, 1.62, 18.538], [7.672, 6.751, 20.811], [4.279, 7.029, 18.422], [6.013, 5.438, 16.333], [2.426, 9.409, 21.904], [0.676, 6.745, 20.808], [7.854, 6.088, 16.771], [2.411, 2.21, 16.45], [2.431, 8.156, 20.319], [7.665, 2.869, 22.284], [4.179, 8.118, 22.276], [9.423, 5.635, 20.528], [2.417, 8.433, 18.26], [4.172, 1.498, 20.803], [0.583, 5.903, 17.153], [9.456, 4.736, 16.624], [2.881, 10.124, 17.02], [7.621, 4.447, 18.263], [0.68, 8.116, 22.275], [4.551, 7.56, 15.346], [2.424, 5.629, 20.518], [9.423, 9.414, 21.908], [6.877, 8.079, 16.388], [2.17, 7.256, 16.677], [0.673, 10.556, 22.334], [7.547, 2.298, 14.838], [5.999, 8.345, 18.234], [0.684, 7.082, 18.77], [2.42, 0.381, 20.515], [0.671, 1.497, 20.808], [2.421, 4.161, 21.911], [0.59, 1.883, 18.512], [5.925, 8.16, 20.319], [3.924, 4.867, 14.792], [9.366, 7.645, 12.077], [2.152, 4.77, 16.685], [0.782, 0.595, 16.699], [7.912, 8.397, 10.6], [0.562, 4.391, 18.563], [7.246, 0.319, 14.98], [4.197, 2.551, 15.019], [5.721, 5.833, 14.015], [7.605, 9.613, 18.645]]}, "notes_on_the_results": {"known_limit": "Where our DFT code holds a lanthanide's 4f shell in the core, it uses pslibrary's PAW files with an added f projector. That projector was set by agreement with VASP, so a repeat in VASP isn't wholly independent. "}, "run_times": ["melt and quench of 2 cells with the learned potential PET-MAD, 64 runs (154 atoms): 2,962 to 6,970 s each on 4 vCPUs (AMD EPYC).", "r²SCAN relaxation in our DFT code, 128 runs (154 atoms): 125 to 928 s each on 16 vCPUs (AMD EPYC, Intel Xeon).", "HSE06 single point in our DFT code, 4 runs (154 atoms): 391 to 704 s each on 16 vCPUs (AMD EPYC, Intel Xeon)."]}